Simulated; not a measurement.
{"formula": "Ba2Sc2O5", "space_group": "Pbam", "property": "relaxed structure and formation energy", "method": {"name": "r²SCAN", "program": "dft", "known_error": "On oxides and halides in our tests, it missed measured formation enthalpies by 0.07 eV per atom and volumes by 1% on average. Its competing phases and elements may have used any of our builds. Put on one zero, their energies agreed within 0.13 meV per atom in nine of ten, but about one magnetic run in fifty ended in another state."}, "notes": ["A learned potential took the relaxation's first steps, and DFT finished it. No distortion of lower symmetry was looked for, except any that an order of spins or orbitals brings, so the crystal may be unstable against one.", "The hull is built from a list of measured and predicted phases of these elements, in the same method. Most of those were relaxed by a learned potential and then loosely by DFT, which in a few left the potential's cell as it was.", "In our tests the cohesive energies of 22 transition metals missed by 0.4 eV per atom on average, and a compound carries its elements' errors in proportion.", "A label such as O1 counts that element's sites, in the structure's order.", "The formation energy is relative to bcc Ba, hcp Sc (ferromagnetic in r²SCAN, unlike the real metal; the moments lower that metal by about 40 meV per Sc atom) and O₂ molecules.", "The relaxed crystal is itself among the listed phases, one from the Materials Project.", "The gap in r²SCAN is typically 20 to 30% too narrow, by our tests."], "structure": {"cell": {"a": 5.967, "b": 11.808, "c": 3.996}, "sites": [["Ba", "4g", 0.2344, 0.1264, 0], ["Sc", "4h", 0.2364, 0.8674, 0.5], ["O", "2b", 0, 0, 0.5], ["O", "4g", 0.1928, 0.4013, 0], ["O", "4h", 0.0202, 0.742, 0.5]], "relaxed_in": "r²SCAN", "before_relaxation": {"source": "a calculated one from the Materials Project", "space_group": "Pbam", "cell": {"a": 5.988, "b": 11.855, "c": 4.017}, "sites": [["Ba", "4g", 0.233, 0.1269, 0], ["Sc", "4h", 0.2368, 0.8676, 0.5], ["O", "2b", 0, 0, 0.5], ["O", "4g", 0.1935, 0.4007, 0], ["O", "4h", 0.0191, 0.7426, 0.5]]}}, "values": {"formation_energy_eV_per_atom": -3.423, "energy_above_hull_meV_per_atom": 18, "cohesive_energy_eV_per_atom": 6.35, "band_gap_eV": 3.14, "gap_is_direct": false, "least_direct_gap_eV": 3.28, "density_g_per_cm3": 5.24, "volume_Å3_per_atom": 15.64, "magnetic_order": "none", "dimensions_of_bonding": 3, "is_polar": false, "nearest_neighbours_Å": {"Sc–O": 1.96, "Ba–O": 2.69}, "neighbours": {"Ba": "10 O at 2.69 to 3.26 Å", "Sc": "5 O at 1.96 to 2.13 Å [ScO₅ square pyramid]", "O1": "2 Sc at 2.11 Å (180° apart) and 4 Ba at 2.86 Å", "O2": "2 Sc at 2.08 Å (148° apart) and 4 Ba (2 at 2.69 to 2.75 and 2 at 3.25 to 3.26 Å)", "O3": "2 Sc at 1.96 and 2.13 Å (168° apart) and 4 Ba (2 at 2.83 and 2 at 2.95 Å)"}, "shortest_distances_of_other_pairs_Å": {"Ba–Sc": 3.45, "Ba–Ba": 4.0, "Sc–Sc": 4.0}, "lowest_mixture_of_other_formulas": [{"formula": "Ba3Sc4O9", "space_group": "R-3", "share_of_atoms": 0.593, "formation_energy_eV_per_atom": -3.522, "structure_is_by_analogy": true}, {"formula": "Ba3Sc2O6", "space_group": "I4/mmm", "share_of_atoms": 0.407, "formation_energy_eV_per_atom": -3.325, "structure_is_from": "OQMD"}], "energy_above_that_mixture_meV_per_atom": 18}, "notes_on_the_results": {"notes": ["Through its 10 O, Ba shares faces with 5 Ba and 4 Sc, edges with 1 Ba and 4 Sc, and corners with 10 Ba. Through its 5 O, Sc shares faces with 4 Ba, edges with 4 Ba, and corners with 5 Sc (Sc–O–Sc 148 to 180°).", "Another structure of this formula, one from the Materials Project in space group Pnma, lies 15 meV per atom above the crystal.", "No moments survive from a start with parallel spins.", "The band gap is indirect, from the zone-boundary point k = (0.5, 0.5, 0.5) to the zone-boundary point k = (0, 0, 0.5). The least direct gap lies at a point near k = (0.1, 0.06, 0.5). Here k is in the reciprocal axes of the conventional cell."]}, "run_times": {"relaxation_and_ground_state": ["r²SCAN single point, 2 runs (18 atoms): 21 s (140 k-points) and 23 s (32 k-points, spin-polarised) on 4 vCPUs (Intel Xeon).", "r²SCAN relaxation (18 atoms, 32 k-points, 5 steps): 9 s on 4 vCPUs (AMD EPYC 9R45).", "r²SCAN single point with band energies (18 atoms, 32 k-points, bands at 80 k-points): 10 s on 16 vCPUs (AMD EPYC).", "r²SCAN single point with band energies (18 atoms, 32 k-points, bands at 19 k-points): 38 s on 4 vCPUs (Intel Xeon).", "Together these used 8.7 vCPU-minutes."]}}